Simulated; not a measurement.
{"formula": "TlAgSeCl6", "space_group": "P312", "property": "spin–orbit splittings at the band edges", "method": {"name": "r²SCAN with spin–orbit coupling", "program": "our DFT code", "known_error": "In our tests on 11 semiconductors with no atom heavier than tellurium, r²SCAN's split-off energies were typically 5% under the measured ones (in Carrier and Wei, arXiv:cond-mat/0403409), while its gaps are usually too narrow, and its spin splittings have had only one test against measurement (Sakano et al., arXiv:1205.3005)."}, "notes": ["The bands, and so the gap, were made self-consistent with spin–orbit coupling, with no atom moved.", "Coordinates of k are in the reciprocal axes of the conventional cell.", "The remaining notes are on the crystal's structure and ground state.", "r²SCAN+rVV10 puts Cu's and Ag's filled d levels too high, so such a compound's gap is typically 1 to 2 eV too narrow, and can close.", "With spin–orbit coupling a gap in r²SCAN+rVV10 is usually too narrow, so it needn't be nearer the real one than the gap without."], "structure": {"cell": {"a": 6.773, "c": 6.506}, "sites": [["Tl", "1a", 0, 0, 0], ["Ag", "1d", "1/3", "2/3", 0.5], ["Se", "1f", "2/3", "1/3", 0.5], ["Cl", "6l", 0.3842, 0.0333, 0.7164]], "relaxed_in": "r²SCAN+rVV10", "starting_structure": "a calculated one from the Alexandria database"}, "values": {"r²SCAN_gap_without_the_coupling_eV": 1.83, "r²SCAN_gap_with_the_coupling_eV": 1.63, "valence_top_at": "near k = (0.67, −0.33, 0.15)", "conduction_bottom_at": "near k = (0.04, 0, 0.5)", "valence_spin_splitting_meV": 7, "conduction_spin_splitting_meV": 13, "conduction_spin_splitting_coefficient_α_eV_Å": 0.14}, "ground_state": {"method": "r²SCAN+rVV10", "program": "our DFT code", "energy_above_hull_meV_per_atom": 76, "magnetic_order": "none"}, "repeats": [{"of": "a study of the band edges with spin–orbit coupling", "report": ["VASP calculated the crystal again in r²SCAN with spin–orbit coupling, self-consistently and with no atom moved. VASP's levels were taken at the k-points of our DFT code's edges. The bands without the coupling are our DFT code's, and so is the finding of which levels have opposed spins.", "Band gap with the coupling: 1.65 eV, indirect, from a point near k = (0.67, −0.33, 0.15) to a point near k = (0.04, 0, 0.5). Here k is in the reciprocal axes of the conventional cell.", "Without the coupling, neither edge is a threefold level that lies clear of the other bands, so no split-off energy is given.", "Spins at the valence edge: the band's two branches lie 6.7 meV apart. The edge is a valley away from the k-points at which time reversal makes them meet, so it has no linear coefficient.", "Spins at the conduction edge: the band's two branches lie 16 meV apart. The edge lies 0.045 Å⁻¹ from A, where time reversal makes them meet, and 3.0 meV lower than the band there. Near A they part by 2αk, with a linear coefficient α of 0.16 eV Å across [0 0 1] and under 0.05 along it."]}], "notes_on_the_results": {"notes": ["Without the coupling, neither edge is a threefold level that lies clear of the other bands, so no split-off energy is given.", "Spins at the valence edge: the band's two branches lie 6.5 meV apart. The edge is a valley away from the k-points at which time reversal makes them meet, so it has no linear coefficient.", "Spins at the conduction edge: the band's two branches lie 13 meV apart. The edge lies 0.045 Å⁻¹ from A, where time reversal makes them meet, and 1.7 meV lower than the band there. Near A they part by 2αk, with a linear coefficient α of 0.14 eV Å across [0 0 1] and next to nothing along it. The spins keep mostly to one axis, along [0 0 1]. Their component along it makes up 99% of their squared length, with each direction of k weighted by its splitting squared. But the spin–orbit field that splits the branches keeps less to one axis than the spins do, since they follow it more fully along some axes than along others. The field's share, which is the largest α² over the sum of α² along α's three principal axes, is 48%, and counts as the overall share. Rashba's pattern makes up 0% of the spins' squared length, with the same weights."]}, "run_times": {"this_property": ["Our DFT code, r²SCAN single point, 2 runs (9 atoms): 16 s (4×4×4 k-mesh) and 23 s (150 k-points) on 4 vCPUs (Intel Xeon).", "Our DFT code, r²SCAN single point with band energies, 3 runs (9 atoms, 4×4×4 k-mesh): from 17 s (bands at 12 k-points) to 39 s (bands at 60 k-points) on 4 vCPUs (Intel Xeon), summing to 84 s.", "Our DFT code, r²SCAN+SOC single point with band energies (9 atoms, 4×4×4 k-mesh, with a search for the band edges over many further k-points): 27 s on 16 vCPUs (Intel Xeon).", "Together these used 15 vCPU-minutes."]}}